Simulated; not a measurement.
{"formula": "CaYNi2In4", "space_group": "Amm2", "property": "Bader charges", "method": {"name": "r²SCAN, with Bader's analysis of the density", "program": "our DFT code", "known_error": "In our tests on over 100 crystals, our DFT code's and VASP's mean charges of an element differed by 0.01 e in the median, and by about 0.3 e at most, in perchlorates, where our DFT code's match a calculation with all the electrons."}, "notes": ["Sites are numbered by element in the order of the structure's list, and are given only where an element's atoms differ by 0.05 e or more.", "A Bader charge is not an oxidation state: in a salt it's usually smaller, and in an alloy it also counts how the atoms share the space.", "Our own script averages the atoms' charges, and gives any maximum of the density on a bond between two like atoms of a non-metal or metalloid to those atoms.", "Electrons between the atoms, as in an electride, count as an atom's unless the density has a maximum there."], "values": {"mean_charges_e": {"Ca": 1.35, "Y": 1.62, "Ni": -0.85, "In": -0.32}, "charges_of_unlike_sites_e": {"Ni1": -0.79, "Ni2": -0.92}, "mean_basin_volumes_Å3": {"Ca": 14.1, "Y": 17.1, "Ni": 18.4, "In": 24.8}}, "structure": {"cell": {"a": 7.442, "b": 4.296, "c": 10.465}, "sites": [["Ca", "2a", 0, 0, 0], ["Y", "2b", 0.5, 0, 0.1275], ["Ni", "2a", 0, 0, 0.2791], ["Ni", "2b", 0.5, 0, 0.8481], ["In", "4c", 0.1992, 0, 0.712], ["In", "4c", 0.3015, 0, 0.4161]], "relaxed_in": "r²SCAN", "starting_structure": "a calculated one from the Open Quantum Materials Database"}, "ground_state": {"method": "r²SCAN", "program": "our DFT code", "energy_above_hull_meV_per_atom": 22, "magnetic_order": "none"}, "run_times": {"this_property": ["Our DFT code, r²SCAN single point with Bader charges (8 atoms, 540 k-points): 49 s on 4 vCPUs (AMD EPYC)."]}}